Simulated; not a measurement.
{"formula": "RhPd4In5", "space_group": "P4/mmm", "property": "relaxed structure and formation energy", "method": {"name": "r²SCAN", "program": "dft", "known_error": "On alloys and other crystals with few anions or none in our tests, it missed measured formation enthalpies by 0.05 eV per atom and volumes by 1.5% on average. Its competing phases and elements may have used any of our builds. Put on one zero, their energies agreed within 0.13 meV per atom in nine of ten, but about one magnetic run in fifty ended in another state."}, "notes": ["A learned potential took the relaxation's first steps, and DFT finished it. No distortion of lower symmetry was looked for, except any that an order of spins or orbitals brings, so the crystal may be unstable against one.", "The hull is built from a list of measured and predicted phases of these elements, in the same method. Most of those were relaxed by a learned potential and then loosely by DFT, which in a few left the potential's cell as it was.", "In our tests the cohesive energies of 22 transition metals missed by 0.4 eV per atom on average, and a compound carries its elements' errors in proportion.", "The states at the Fermi level are averaged over about 0.1 eV.", "A label such as Pd1 counts that element's sites, in the structure's order.", "The formation energy is relative to fcc Rh, fcc Pd (ferromagnetic in r²SCAN, unlike the real metal; the moments lower that metal by about 10 meV per Pd atom) and tetragonal In.", "Our list of phases has no other structure of this formula, so none was compared."], "caution": "Some of these results are doubtful; see the notes after them.", "structure": {"cell": {"a": 3.225, "c": 16.567}, "sites": [["Rh", "1a", 0, 0, 0], ["Pd", "2g", 0, 0, 0.1972], ["Pd", "2g", 0, 0, 0.3997], ["In", "1d", 0.5, 0.5, 0.5], ["In", "2h", 0.5, 0.5, 0.0972], ["In", "2h", 0.5, 0.5, 0.2986]], "relaxed_in": "r²SCAN", "before_relaxation": {"source": "a calculated one from the Alexandria database", "space_group": "P4/mmm", "cell": {"a": 3.278, "c": 16.5}, "sites": [["Rh", "1a", 0, 0, 0], ["Pd", "2g", 0, 0, 0.1974], ["Pd", "2g", 0, 0, 0.3995], ["In", "1d", 0.5, 0.5, 0.5], ["In", "2h", 0.5, 0.5, 0.0976], ["In", "2h", 0.5, 0.5, 0.2991]]}}, "values": {"formation_energy_eV_per_atom": -0.548, "energy_above_hull_meV_per_atom": 13, "cohesive_energy_eV_per_atom": 3.93, "band_gap_eV": 0.0, "states_at_fermi_level_per_eV_per_atom": 0.39, "unenhanced_sommerfeld_coefficient_mJ_per_K2_per_mol_of_atoms": 0.91, "density_g_per_cm3": 10.63, "volume_Å3_per_atom": 17.23, "magnetic_order": "ferromagnetic", "kind_of_order_is_decided_in_this_method": false, "net_moment_μB_per_formula_unit": 0.18, "dimensions_of_bonding": 3, "is_polar": false, "nearest_neighbours_Å": {"Rh–In": 2.79, "Pd–In": 2.82}, "neighbours": {"Rh": "8 In at 2.79 Å, 4 Rh at 3.22 Å and 2 Pd at 3.27 Å", "Pd1": "8 In (4 at 2.82 and 4 at 2.83 Å), 4 Pd at 3.22 Å and 1 Rh at 3.27 Å", "Pd2": "8 In (4 at 2.82 and 4 at 2.83 Å) and 6 Pd (4 at 3.22, 1 at 3.32 and 1 at 3.36 Å)", "In1": "8 Pd at 2.82 Å and 4 In at 3.22 Å", "In2": "4 Rh at 2.79 Å, 4 Pd at 2.82 Å and 5 In at 3.22 Å", "In3": "8 Pd at 2.83 Å and 4 In at 3.22 Å"}, "lowest_mixture_of_other_formulas": [{"formula": "Pd13In9", "space_group": "P-3m1", "share_of_atoms": 0.419, "formation_energy_eV_per_atom": -0.588, "structure_is_by_analogy": true}, {"formula": "Pd2In3", "space_group": "P-3m1", "share_of_atoms": 0.381, "formation_energy_eV_per_atom": -0.556, "structure_is_from": "the Materials Project"}, {"formula": "RhIn", "space_group": "Pm-3m", "share_of_atoms": 0.2, "formation_energy_eV_per_atom": -0.515, "structure_is_from": "the Materials Project"}], "energy_above_that_mixture_meV_per_atom": 13}, "notes_on_the_results": {"notes": ["The relaxed crystal is itself among the listed phases, one from Alexandria.", "The magnetic order is undecided, since the lowest states are too close to rank with confidence. DFT often gives a metal weak moments that the real one lacks, so this one's may not be real."]}, "run_times": {"relaxation_and_ground_state": ["The learned potential PET-MAD, first guess at the structure, which DFT may not use (10 atoms): 11 s on 4 vCPUs (AMD EPYC).", "r²SCAN single point, 7 runs (10 atoms): from 10 s (50 k-points, spin-polarised) to 29 s (484 k-points, spin-polarised) on 4 vCPUs (AMD EPYC), summing to 2.4 min.", "r²SCAN single point, 5 runs (20 atoms, 128 k-points, spin-polarised, light settings): 15 to 49 s each on 16 vCPUs (AMD EPYC), summing to 2.3 min.", "r²SCAN relaxation, 2 runs (10 atoms, 256 k-points, spin-polarised): 15 s (4 steps) and 19 s (5 steps) on 16 vCPUs (AMD EPYC).", "r²SCAN single point with band energies (10 atoms, 484 k-points, bands at 145 k-points, spin-polarised): 22 s on 16 vCPUs (AMD EPYC).", "Together these used 62 vCPU-minutes."]}}